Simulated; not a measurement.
{"material": "amorphous Al₀.₅Hf₀.₅O₁.₀₇N₀.₄₆ on GaN", "family": "amorphous insulators on GaN and silicon carbide", "design": {"channel": "GaN", "host": "Al", "guest": "Hf", "share": 0.5, "nitrogen": 0.3}, "what": "one cell of amorphous Al₀.₅Hf₀.₅O₁.₀₇N₀.₄₆", "formula": "Al22Hf22N20O47", "method": "Quenched from the melt with the learned potential PET-MAD, which also gave the vibrations, and relaxed with its cell in r²SCAN (our DFT code). The gap with vibrations is from one snapshot, so its difference from the gap at rest is noisy. A gap is at Γ. It passes over one filled level for every 20 anions, and up to as many empty ones that are spread over fewer than ten atoms. The optical permittivity is from r²SCAN in VASP.", "check_against_measurements": {"summary": "Barriers for holes were compared with 18 photoemission values from three groups, mostly of simple oxides on GaN. A change of insulator within one group's values was 0.63 eV off, against 1.03 eV for predicting no change, but among the metal oxides alone it was hardly better than predicting no change. Barriers for electrons failed the same check (1.6 eV off, no better than no change), and oxynitrides, the interface's own dipole and the other properties are unchecked.", "properties": {"barrier for holes": {"bar": "missed, with an error in a change of 0.63 eV, where 0.5 was allowed and predicting no change gives 1.03", "least_change_taken_as_resolved": "0.65 eV"}}, "failed": {"barrier for electrons": "an error in a change of 1.63 eV, against a bar of 0.50 and 1.60 for predicting no change"}}, "known_limit": "Against 12 measured cases on GaN and SiC, ten of this method's conduction edges were within about 0.8 eV, as often high as low. MgO's was about 3 eV too low, and that of an oxide of Al and Ti 1.5 eV too high. So a change in the barrier for electrons between insulators was no better than predicting none.", "caveats": ["By our own rule, a cell is partly crystallised if its cations' strongest Bragg peak is over half a perfect crystal's. Glassy ones have 0.15 to 0.4 of it, and some lie between.", "The hybrid's gaps of these glasses can miss those of real films by about 2 eV either way. Silica's is 9.9 eV against a measured 8.9 (Afanas'ev and Stesmans, 2000), and MgO's barriers on GaN are 2.3 eV for holes and 0.1 for electrons, against a measured 1.2 and 2.8 (Supardan and colleagues, 2019)."], "quench_ps": 13.8, "partly_crystallised": false, "density_g_cm3": 6.559, "optical_permittivity_zz": 3.98, "gap_ev": {"r2scan": 3.203, "hse06": 4.046, "dielectric_dependent_pbe0": 4.801, "dielectric_dependent_pbe0_with_vibrations": 4.649}, "cations": {"Al": {"anions_around": 4.273, "median_bond_angstrom": 1.825}, "Hf": {"anions_around": 5.955, "median_bond_angstrom": 2.123}}, "largest_force_left_ev_angstrom": 0.035, "structure_from_learned_potential": {"lattice_angstrom": [[11.222, 0.0, 0.0], [0.0, 11.222, 0.0], [0.0, 0.0, 11.222]], "sites_fractional": [["Al", 0.5438, 0.6015, 0.9129], ["N", 0.2226, 0.5274, 0.2254], ["N", 0.9492, 0.5917, 0.3149], ["Hf", 0.8656, 0.418, 0.6835], ["Hf", 0.4114, 0.9433, 0.2401], ["Hf", 0.5767, 0.507, 0.1898], ["Hf", 0.3752, 0.3977, 0.7735], ["N", 0.59, 0.9089, 0.2387], ["O", 0.0924, 0.8485, 0.714], ["O", 0.0093, 0.9332, 0.9817], ["Hf", 0.605, 0.7636, 0.1192], ["N", 0.8311, 0.4549, 0.489], ["Hf", 0.8135, 0.8531, 0.5338], ["O", 0.2601, 0.3686, 0.4479], ["Al", 0.204, 0.5457, 0.9226], ["O", 0.1333, 0.8839, 0.4388], ["O", 0.7256, 0.2384, 0.9956], ["O", 0.7525, 0.8741, 0.0452], ["O", 0.5405, 0.0232, 0.9415], ["Hf", 0.891, 0.2363, 0.8922], ["Hf", 0.0579, 0.3652, 0.115], ["N", 0.3734, 0.1125, 0.2755], ["N", 0.2108, 0.5878, 0.7606], ["O", 0.1238, 0.5784, 0.4668], ["N", 0.009, 0.5084, 0.6523], ["O", 0.6198, 0.1656, 0.3882], ["Al", 0.2689, 0.905, 0.5075], ["O", 0.1753, 0.7575, 0.2508], ["Al", 0.3456, 0.7978, 0.9443], ["O", 0.5279, 0.2943, 0.8198], ["Hf", 0.5094, 0.2264, 0.2523], ["N", 0.7145, 0.6315, 0.1772], ["O", 0.6609, 0.9298, 0.4639], ["Hf", 0.6603, 0.5931, 0.5667], ["Al", 0.8631, 0.447, 0.3128], ["Hf", 0.699, 0.3198, 0.4596], ["Hf", 0.0541, 0.9192, 0.2917], ["Al", 0.8365, 0.1418, 0.6175], ["Al", 0.762, 0.7112, 0.7891], ["N", 0.581, 0.4352, 0.5194], ["N", 0.7007, 0.3738, 0.2726], ["O", 0.44, 0.3877, 0.3196], ["N", 0.8667, 0.986, 0.6419], ["Al", 0.2146, 0.1377, 0.2451], ["O", 0.9368, 0.8258, 0.1859], ["O", 0.8807, 0.944, 0.3734], ["Hf", 0.3193, 0.6696, 0.1724], ["Al", 0.911, 0.8135, 0.0187], ["O", 0.9858, 0.3407, 0.2989], ["O", 0.1124, 0.0492, 0.8055], ["O", 0.0818, 0.4841, 0.9938], ["Al", 0.2762, 0.3936, 0.2932], ["Al", 0.402, 0.0583, 0.8845], ["O", 0.3089, 0.4183, 0.9412], ["Al", 0.2161, 0.9429, 0.7291], ["O", 0.3034, 0.8286, 0.6427], ["N", 0.9098, 0.7635, 0.839], ["Al", 0.9539, 0.1928, 0.3441], ["N", 0.4853, 0.6726, 0.2676], ["O", 0.3041, 0.1522, 0.9663], ["O", 0.8531, 0.1488, 0.2287], ["O", 0.4253, 0.104, 0.7369], ["Hf", 0.3864, 0.6707, 0.6869], ["Al", 0.8701, 0.6838, 0.2101], ["O", 0.6495, 0.129, 0.1671], ["O", 0.2988, 0.9334, 0.8733], ["N", 0.2344, 0.3065, 0.7003], ["Hf", 0.9545, 0.9465, 0.7921], ["O", 0.7169, 0.6995, 0.4324], ["Hf", 0.7995, 0.5276, 0.9991], ["Al", 0.3077, 0.1759, 0.6405], ["N", 0.9131, 0.2444, 0.7176], ["O", 0.7091, 0.7753, 0.6612], ["O", 0.7538, 0.5615, 0.7242], ["O", 0.1753, 0.0059, 0.1595], ["O", 0.8565, 0.4152, 0.8723], ["Al", 0.7663, 0.2661, 0.1595], ["O", 0.8552, 0.1876, 0.4653], ["Al", 0.9596, 0.5767, 0.4905], ["Al", 0.424, 0.3964, 0.492], ["O", 0.4503, 0.7393, 0.847], ["Al", 0.1168, 0.6171, 0.3131], ["N", 0.0332, 0.2168, 0.0073], ["Al", 0.3271, 0.2917, 0.0441], ["O", 0.4789, 0.6313, 0.0553], ["O", 0.681, 0.6834, 0.9222], ["N", 0.2217, 0.2862, 0.1752], ["O", 0.3866, 0.8837, 0.4049], ["Hf", 0.7188, 0.0274, 0.3234], ["O", 0.6853, 0.2045, 0.6268], ["O", 0.4922, 0.5366, 0.7807], ["Hf", 0.1782, 0.4512, 0.6015], ["O", 0.3578, 0.4956, 0.6068], ["O", 0.8674, 0.3968, 0.1151], ["O", 0.4354, 0.2559, 0.5795], ["N", 0.4823, 0.2995, 0.0883], ["Hf", 0.1308, 0.0674, 0.9851], ["O", 0.2509, 0.6807, 0.9953], ["N", 0.6267, 0.4732, 0.0037], ["Al", 0.587, 0.3232, 0.967], ["O", 0.3892, 0.8462, 0.0887], ["O", 0.9384, 0.7159, 0.5671], ["Al", 0.5433, 0.2037, 0.6865], ["O", 0.9098, 0.6577, 0.0548], ["O", 0.247, 0.0389, 0.5968], ["N", 0.503, 0.6868, 0.5532], ["Hf", 0.0368, 0.6807, 0.7238], ["O", 0.8255, 0.0615, 0.8887], ["Hf", 0.695, 0.0395, 0.0112], ["Hf", 0.5524, 0.7788, 0.409], ["O", 0.0855, 0.1093, 0.335]]}, "structure_after_r2scan": {"lattice_angstrom": [[11.103, -0.01, 0.121], [-0.01, 11.236, -0.009], [0.121, -0.009, 11.269]], "sites_fractional": [["Al", 0.5435, 0.5981, 0.9113], ["N", 0.2212, 0.5231, 0.2263], ["N", 0.9479, 0.5918, 0.314], ["Hf", 0.8604, 0.4196, 0.6847], ["Hf", 0.408, 0.9388, 0.2385], ["Hf", 0.575, 0.5049, 0.1853], ["Hf", 0.377, 0.3942, 0.7712], ["N", 0.5886, 0.9061, 0.2362], ["O", 0.0943, 0.8496, 0.7152], ["O", 0.0127, 0.9338, 0.9807], ["Hf", 0.6033, 0.7613, 0.1119], ["N", 0.8278, 0.4575, 0.4905], ["Hf", 0.8099, 0.8556, 0.5351], ["O", 0.2572, 0.3657, 0.4523], ["Al", 0.2025, 0.5462, 0.9216], ["O", 0.1323, 0.8849, 0.4396], ["O", 0.7306, 0.2392, 0.996], ["O", 0.7556, 0.8783, 0.0465], ["O", 0.5453, 0.0244, 0.9386], ["Hf", 0.899, 0.2408, 0.8916], ["Hf", 0.0616, 0.365, 0.1177], ["N", 0.3764, 0.1089, 0.2734], ["N", 0.2059, 0.5893, 0.7608], ["O", 0.1221, 0.5771, 0.4665], ["N", 0.0037, 0.5118, 0.6521], ["O", 0.6188, 0.1644, 0.3875], ["Al", 0.2679, 0.9052, 0.5084], ["O", 0.1769, 0.7558, 0.2523], ["Al", 0.3433, 0.7974, 0.9446], ["O", 0.529, 0.2913, 0.8217], ["Hf", 0.5102, 0.2261, 0.2532], ["N", 0.7167, 0.6273, 0.1689], ["O", 0.6572, 0.9277, 0.4619], ["Hf", 0.659, 0.5913, 0.5668], ["Al", 0.8616, 0.4483, 0.3165], ["Hf", 0.699, 0.3174, 0.46], ["Hf", 0.0553, 0.919, 0.2931], ["Al", 0.8378, 0.1425, 0.6173], ["Al", 0.7539, 0.7159, 0.7902], ["N", 0.58, 0.4323, 0.5227], ["N", 0.7027, 0.3727, 0.2731], ["O", 0.4395, 0.3864, 0.3237], ["N", 0.8658, 0.9866, 0.6434], ["Al", 0.2175, 0.1355, 0.2418], ["O", 0.9374, 0.8269, 0.1875], ["O", 0.88, 0.9453, 0.3751], ["Hf", 0.3182, 0.6642, 0.1698], ["Al", 0.912, 0.8181, 0.0205], ["O", 0.9844, 0.3411, 0.2986], ["O", 0.1153, 0.0526, 0.8051], ["O", 0.08, 0.484, 0.9956], ["Al", 0.2747, 0.3912, 0.2978], ["Al", 0.4049, 0.0572, 0.8863], ["O", 0.3108, 0.4189, 0.9404], ["Al", 0.2193, 0.944, 0.7304], ["O", 0.3061, 0.8306, 0.6426], ["N", 0.9045, 0.768, 0.836], ["Al", 0.9544, 0.1923, 0.3431], ["N", 0.4861, 0.6696, 0.2622], ["O", 0.3108, 0.154, 0.9698], ["O", 0.8543, 0.1479, 0.2298], ["O", 0.4203, 0.103, 0.7385], ["Hf", 0.3831, 0.6703, 0.6876], ["Al", 0.8716, 0.6836, 0.2072], ["O", 0.65, 0.1288, 0.1657], ["O", 0.2978, 0.9341, 0.8767], ["N", 0.2281, 0.3083, 0.7066], ["Hf", 0.9542, 0.9492, 0.7915], ["O", 0.7153, 0.6983, 0.4318], ["Hf", 0.8082, 0.5268, 0.0026], ["Al", 0.3005, 0.1768, 0.6444], ["N", 0.9117, 0.247, 0.7158], ["O", 0.7031, 0.7773, 0.6614], ["O", 0.7487, 0.5651, 0.7277], ["O", 0.1811, 0.0028, 0.1575], ["O", 0.8622, 0.4174, 0.8702], ["Al", 0.7696, 0.2647, 0.1601], ["O", 0.858, 0.1907, 0.4671], ["Al", 0.9574, 0.5773, 0.4915], ["Al", 0.4216, 0.3957, 0.4942], ["O", 0.4456, 0.7366, 0.8453], ["Al", 0.116, 0.616, 0.3143], ["N", 0.0393, 0.2172, 0.0087], ["Al", 0.3328, 0.2948, 0.0455], ["O", 0.4752, 0.6209, 0.0547], ["O", 0.67, 0.6964, 0.9244], ["N", 0.2259, 0.2853, 0.1774], ["O", 0.3859, 0.8808, 0.4044], ["Hf", 0.7167, 0.024, 0.3214], ["O", 0.6834, 0.2007, 0.6253], ["O", 0.4907, 0.536, 0.7787], ["Hf", 0.1741, 0.4501, 0.606], ["O", 0.3552, 0.4952, 0.6081], ["O", 0.8702, 0.3939, 0.1111], ["O", 0.4321, 0.2591, 0.5882], ["N", 0.4884, 0.3093, 0.0922], ["Hf", 0.1351, 0.0673, 0.9843], ["O", 0.2481, 0.6803, 0.9963], ["N", 0.6338, 0.4753, 0.9938], ["Al", 0.5926, 0.3245, 0.9653], ["O", 0.3992, 0.8415, 0.0843], ["O", 0.9363, 0.7185, 0.5651], ["Al", 0.5413, 0.2003, 0.6883], ["O", 0.916, 0.6627, 0.0509], ["O", 0.2463, 0.0393, 0.5963], ["N", 0.5001, 0.6823, 0.5496], ["Hf", 0.032, 0.6846, 0.722], ["O", 0.833, 0.0655, 0.8894], ["Hf", 0.6982, 0.0424, 0.0101], ["Hf", 0.5506, 0.7751, 0.4069], ["O", 0.0861, 0.108, 0.3318]]}, "run_times": ["r²SCAN and HSE06 on the channel's crystal in our DFT code (4 atoms): 11 s on 16 vCPUs (Intel Xeon).", "melt, quench and vibrations of the glass with PET-MAD, 6 runs (111 atoms): 2,237 to 5,123 s each on 4 vCPUs (AMD EPYC).", "r²SCAN relaxation of the glass in our DFT code, 6 runs (111 atoms): 168 to 415 s each on 16 vCPUs (AMD EPYC, Intel Xeon).", "levels of the glass in our DFT code, once with HSE06 and twice with dielectric-dependent PBE0, 6 runs (111 atoms): 306 to 1,129 s each on 16 vCPUs (AMD EPYC, Intel Xeon).", "melt and quench of the insulator on the channel with PET-MAD, 10 runs (297 atoms): 852 to 1,817 s each on 16 vCPUs (AMD EPYC, Intel Xeon).", "r²SCAN relaxation of the stack in our DFT code, 10 runs (387 atoms): 419 to 1,019 s each on 16 vCPUs (AMD EPYC, Intel Xeon)."]}